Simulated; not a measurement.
{"formula": "Sm5Ru2O12", "space_group": "C2/m", "property": "relaxed structure and formation energy", "method": {"name": "r²SCAN", "program": "our DFT code", "known_error": "On compounds of trivalent lanthanides with 4f in the core in our tests, it missed measured volumes by 1.5% and five formation enthalpies by 0.1 eV per atom on average. Its competing phases and elements may have used any of our builds. Put on one zero, their energies agreed within 0.13 meV per atom in nine of ten, but about one magnetic run in fifty ended in another state."}, "notes": ["A learned potential took the relaxation's first steps, and DFT finished it. No distortion of lower symmetry was looked for, except any that an order of spins or orbitals brings, so the crystal may be unstable against one.", "The hull is built from a list of measured and predicted phases of these elements, in the same method. Most of those were relaxed by a learned potential and then loosely by DFT, which in a few left the potential's cell as it was.", "A label such as Sm1 counts that element's sites, in the structure's order.", "The formation energy is relative to rhombohedral Sm, hcp Ru and O₂ molecules.", "Our list of phases has no other structure of this formula, so none was compared.", "Sm is calculated as trivalent, with its 4f electrons held in the core, so their moment and levels are left out. Its PAW file is pslibrary's, regenerated with an added f projector that was set by agreement with VASP.", "Holding 4f in the core leaves false steps in formation energy from one lanthanide to the next. In our tests against measurement, and relative to La₂O₃, the sesquioxides in plain r²SCAN are bound too weakly by 0.4 eV for each Pr, 0.25 for Nd and 0.1 for Sm, and too strongly by up to 0.1 for Tb to Er and 0.2 for Tm. Gd's and Lu's, with 4f in the valence, are 0.15 and 0.2 too weak on that scale. The steps are smaller in alloys. The energy above the hull mostly cancels these steps. A frozen 4f shell overstates the lanthanides' contraction. In our r²SCAN tests against measured cells, insulators' volumes were typically 2% too large with Pr or Nd and 1 to 2% too small with Dy to Tm, against 0.5% too large with Y, La or Lu. Sm's empty 4f level may really lie below the conduction band, and narrow the gap.", "Its gap is called direct or indirect in the zone of the magnetic cell, which is twice as large as the crystal's primitive cell and folds its bands.", "The calculation leaves out spin–orbit coupling, which is strong on Ru, and can change or remove the moments, and with them the order and any gap.", "r²SCAN can choose the wrong magnetic order, or give one to a crystal that really has none."], "caution": "Some of these results are doubtful; see the notes after them.", "values": {"formation_energy_eV_per_atom": -2.948, "energy_above_hull_meV_per_atom": 0, "band_gap_eV": 1.25, "gap_is_direct": true, "least_direct_gap_eV": 1.25, "density_g_per_cm3": 7.18, "volume_Å3_per_atom": 13.95, "magnetic_order_without_4f_moments": "antiferromagnetic", "kind_of_order_is_decided_in_this_method": true, "net_moment_without_4f_moments_μB_per_formula_unit": 0.0, "dimensions_of_bonding": 3, "is_polar": false, "nearest_neighbours_Å": {"Ru–O": 1.93, "Sm–O": 2.33}, "neighbours": {"Sm1": "6 O (2 at 2.34 and 4 at 2.37 Å) [SmO₆ octahedron, angles 77 to 103°]", "Sm2 and Sm3": "7 O at 2.33 to 2.47 Å", "Ru": "6 O (2 at 1.93, 2 at 1.98 and 2 at 2.03 Å) [RuO₆ octahedron, angles 80 to 95°]", "O1": "2 Ru at 1.98 Å (89° apart) and 1 Sm at 2.34 Å", "O2": "2 Ru at 2.03 Å (100° apart) and 2 Sm at 2.39 and 2.42 Å", "O3": "4 Sm (1 at 2.33, 1 at 2.35 and 2 at 2.37 Å)", "O4": "1 Ru at 1.93 Å and 3 Sm (1 at 2.34, 1 at 2.46 and 1 at 2.47 Å)"}, "shortest_distances_of_other_pairs_Å": {"Ru–Ru": 2.77, "Sm–Ru": 3.4, "Sm–Sm": 3.57}, "lowest_mixture_of_other_formulas": [{"formula": "Sm3RuO7", "space_group": "Pna2_1", "share_of_atoms": 0.91, "formation_energy_eV_per_atom": -2.987, "structure_is_from": "the Materials Project"}, {"formula": "Sm2Ru2O7", "space_group": "Fd-3m", "share_of_atoms": 0.083, "formation_energy_eV_per_atom": -2.404, "structure_is_from": "the Materials Project"}, {"formula": "Ru", "share_of_atoms": 0.007}], "energy_above_that_mixture_meV_per_atom": -31}, "structure": {"cell": {"a": 12.57, "b": 5.892, "c": 7.503, "beta": 107.47}, "sites": [["Sm", "2a", 0, 0, 0], ["Sm", "4i", 0.3047, 0, 0.1418], ["Sm", "4i", 0.3094, 0, 0.6687], ["Ru", "4h", 0, 0.2355, 0.5], ["O", "4i", 0.0006, 0, 0.6879], ["O", "4i", 0.4997, 0, 0.3257], ["O", "8j", 0.1541, 0.2508, 0.0762], ["O", "8j", 0.1608, 0.2563, 0.5799]], "relaxed_in": "r²SCAN", "before_relaxation": {"source": "a calculated one from the Open Quantum Materials Database", "space_group": "C2/m", "cell": {"a": 12.564, "b": 5.884, "c": 7.516, "beta": 107.52}, "sites": [["Sm", "2a", 0, 0, 0], ["Sm", "4i", 0.3047, 0, 0.1413], ["Sm", "4i", 0.31, 0, 0.6698], ["Ru", "4h", 0, 0.2351, 0.5], ["O", "4i", 0.0005, 0, 0.691], ["O", "4i", 0.4996, 0, 0.3214], ["O", "8j", 0.154, 0.2508, 0.0758], ["O", "8j", 0.1624, 0.2568, 0.581]]}}, "notes_on_the_results": {"notes": ["Through its 6 O, Sm1 shares edges with 2 Sm, and corners with 8 Sm (Sm–O–Sm 122 to 124°) and 4 Ru. Through its 7 O, Sm2 shares edges with 7 Sm and 2 Ru, and corners with 3 Sm. Through its 7 O, Sm3 shares edges with 6 Sm and 2 Ru, and corners with 3 Sm and 2 Ru. Through its 6 O, Ru shares edges with 4 Sm and 2 Ru, and corners with 4 Sm.", "Without a U, the gap in r²SCAN of a compound with moments on an open d shell can be several times too narrow."]}, "run_times": {"relaxation_and_ground_state": ["The learned potential PET-OMat, first guess at the structure, which DFT may not use (19 atoms): 18 s on 4 vCPUs (AMD EPYC).", "Our DFT code, r²SCAN single point, 6 runs (19 atoms): from 15 s (48 k-points, light settings) to 35 s (48 k-points, spin-polarised, light settings) on 4 vCPUs (Intel Xeon), summing to 2.5 min.", "Our DFT code, r²SCAN single point, 15 runs (spin-polarised): from 12 s (38 atoms, 25 k-points, light settings) to 1.7 min (38 atoms, 120 k-points) on 16 vCPUs (Intel Xeon), summing to 6.9 min.", "Our DFT code, r²SCAN relaxation, 2 runs (spin-polarised, 6 steps): 23 s (19 atoms, 72 k-points) and 74 s (38 atoms, 24 k-points) on 16 vCPUs (Intel Xeon).", "Our DFT code, r²SCAN single point with band energies, 3 runs (38 atoms, 120 k-points, spin-polarised): from 72 s (bands at 76 k-points) to 2.5 min (bands at 85 k-points) on 16 vCPUs, summing to 5.7 min.", "Together these used 4.0 vCPU-hours."]}}